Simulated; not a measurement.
{"formula": "Tl2Ce2TiS6", "space_group": "C2/m", "property": "magnetic ground state among collinear orders", "method": {"name": "r²SCAN+rVV10", "program": "dft", "known_error": "On compounds of Ce, Yb and the actinides in our tests, it told rightly whether a magnet has a net moment or is an antiferromagnet in 29 of 41, and gave moments to 30 of 43 that have no magnetic order. Its competing phases and elements may have used any of our builds. Put on one zero, their energies agreed within 0.13 meV per atom in nine of ten, but about one magnetic run in fifty ended in another state."}, "notes": ["The moments are spins alone, and a site's is that within a sphere whose radius is about 0.4 of its atom's shortest bond.", "The values with spin–orbit coupling rest on a further run, with no atom moved and the spins started along c. All the others leave it out. A small change in Ce's spin doesn't show that the coupling matters little.", "r²SCAN leaves the 4f electron of trivalent Ce at the Fermi level, which can make an insulator a metal. A partly filled 4f shell has several states in r²SCAN, and a calculation can end in one that is up to 0.1 eV per atom above the lowest.", "Beside the open 4f shell of trivalent Ce, Eu or Yb, the gap in r²SCAN+rVV10 usually opens at the 4f levels, and was 4 to 8 times too narrow in our tests on five oxides.", "The moment on Ce is the spin alone, without the orbital moment, which opposes the spin and is usually larger."], "caution": "Some of these results are doubtful; see the notes after them.", "values": {"magnetic_order": "antiferromagnetic", "kind_of_order_is_decided_in_this_method": false, "net_moment_μB_per_formula_unit": 0.0, "site_moments_μB": {"Ce": [0.97, -0.97]}, "with_spin_orbit": {"sizes_of_spin_moments_μB": {"Ce": 0.95}}, "without_it_on_the_same_k_points": {"sizes_of_spin_moments_μB": {"Ce": 0.97}}, "list_of_orders": [{"order": "spins opposed in half of the Ti–Ti pairs at 6.77 Å, all of the Ce–Ce pairs at 3.87 Å, half at 3.97 Å and all at 7.69 Å (0.2 μB on Ti)", "energy_meV_per_magnetic_atom": -68}, {"order": "spins opposed in half of the Ti–Ti pairs at 6.77 Å, all of the Ce–Ce pairs at 3.87 Å, half at 3.97 Å and none at 7.69 Å (0.2 μB on Ti)", "energy_meV_per_magnetic_atom": -68}, {"order": "spins opposed in all of the Ce–Ce pairs at 3.87 Å, half at 3.97 Å and none at 7.69 Å (0.1 μB on Ti)", "energy_meV_per_magnetic_atom": -64}, {"order": "the ground state's order (spins opposed in all of the Ce–Ce pairs at 3.87 Å, all at 3.97 Å and none at 7.69 Å)", "energy_meV_per_magnetic_atom": -63}, {"order": "parallel spins (0.8 μB on Ce and 0.4 μB on Ti)", "energy_meV_per_magnetic_atom": 0}]}, "structure": {"cell": {"a": 6.938, "b": 11.842, "c": 7.644, "beta": 107.84}, "sites": [["Tl", "4g", 0, 0.1723, 0], ["Ce", "4h", 0, 0.334, 0.5], ["Ti", "2c", 0, 0, 0.5], ["S", "4i", 0.2222, 0, 0.2989], ["S", "8j", 0.2156, 0.1478, 0.6954]], "relaxed_in": "r²SCAN+rVV10", "starting_structure": "a calculated one from the Alexandria database"}, "ground_state": {"method": "r²SCAN+rVV10", "program": "dft", "energy_above_hull_meV_per_atom": 85}, "notes_on_the_results": {"notes": ["By their coarse meshes of k-points, the list's energies can be several meV off.", "The magnetic order is undecided, since the states that were compared may fill their orbitals differently. The values are for the one that ends lowest. Spins are opposed in all of the Ce–Ce pairs at 3.93 Å and in all at 4.00 Å. The spins form alternating (010) layers, 2.0 to 3.9 Å apart.", "This is the lowest state found from 14 collinear starts. The list's distances and energies, per Ce, are from rougher runs with fewer k-points, on the structure relaxed from parallel spins. With the two compared states relaxed and with the full k-points, this state lies 96 meV per Ce below parallel spins. The order that is lowest in the list has no final run to set against this one, so the pattern of the opposed spins is in doubt. The list leaves out further states, from −63 up.", "In our runs on such 4f spins, the parallel order and the best opposed one mostly lie within a few meV, so a difference this large probably comes from another filling of the 4f orbitals. So the order is in doubt."]}}